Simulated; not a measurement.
{"formula": "TiTa8W2", "space_group": "C2/m", "property": "magnetic ground state among collinear orders", "method": {"name": "r²SCAN", "program": "dft", "known_error": "On metals with no moment on V to Ni or in an f shell in our tests, it told rightly whether a magnet has a net moment or is an antiferromagnet in 4 of 7, gave moments to 7 of 18 that have no magnetic order, and made weak magnets' moments several times too large. Its competing phases and elements may have used any of our builds. Put on one zero, their energies agreed within 0.13 meV per atom in nine of ten, but about one magnetic run in fifty ended in another state."}, "notes": ["The moments are spins alone, and a site's is that within a sphere whose radius is about 0.4 of its atom's shortest bond.", "A label such as Ta1 counts that element's sites, in the structure's order.", "The values with spin–orbit coupling rest on a further run, with no atom moved and the spins started along c. All the others leave it out."], "caution": "Some of these results are doubtful; see the notes after them.", "structure": {"cell": {"a": 13.545, "b": 4.616, "c": 7.106, "beta": 119.85}, "sites": [["Ti", "2a", 0, 0, 0], ["Ta", "4i", 0.0955, 0, 0.458], ["Ta", "4i", 0.1828, 0, 0.9215], ["Ta", "4i", 0.3591, 0, 0.8064], ["Ta", "4i", 0.452, 0, 0.2688], ["W", "4i", 0.2726, 0, 0.361]], "relaxed_in": "r²SCAN", "starting_structure": "a calculated one from the Alexandria database"}, "values": {"magnetic_order": "antiferromagnetic", "kind_of_order_is_decided_in_this_method": false, "net_moment_μB_per_formula_unit": 0.0, "site_moments_μB": {"Ti": [0.37, -0.37], "Ta1": [0.03, -0.03], "Ta4": [0.05, -0.05]}, "with_spin_orbit": {"sizes_of_spin_moments_μB": {"Ti": 0.39}}, "without_it_on_the_same_k_points": {"sizes_of_spin_moments_μB": {"Ti": 0.43}}, "list_of_orders": [{"order": "the ground state's order (spins opposed in none of the Ti–Ti pairs at 4.62 Å, all at 7.11 Å and all at 7.15 Å)", "energy_meV_per_magnetic_atom": -3.2}, {"order": "no moments", "energy_meV_per_magnetic_atom": 0}]}, "ground_state": {"method": "r²SCAN", "program": "dft", "energy_above_hull_meV_per_atom": 23}, "notes_on_the_results": {"notes": ["By their coarse meshes of k-points, the list's energies can be several meV off.", "The magnetic order is undecided, since the lowest states are too close to rank with confidence. One of them has a net moment of 0.5 μB per formula unit, and the values are for another. Spins are parallel out to 4.62 Å, and opposed in all of the Ti–Ti pairs at 7.11 Å and in all at 7.15 Å. Only some starts reach its moments, and DFT often gives such a metal moments that the real one lacks, so this one's may not be real.", "This is the lowest state found from nine collinear starts. The list's distances and energies, per Ti, are from rougher runs with fewer k-points, on the structure relaxed from parallel spins. With the full k-points, and relaxed only where that promised a gain, this state lies 2.3 meV per Ti below the state without moments. Relaxing this order promised next to no gain, so its structure is the one to which the parallel start relaxed."]}}